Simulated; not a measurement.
{"formula": "Cs2ZnRu(CN)6", "space_group": "Fm-3m", "property": "effective masses", "method": {"name": "r²SCAN without spin–orbit coupling or phonons, as the bare bands' conductivity masses, averaged over each edge's carriers at 300 K", "program": "The DFT code and BoltzTraP2 26.3.1"}, "notes": ["The distance to the next band is the least at one k-point, among the states within 0.1 eV of the edge.", "Coordinates of k are in the reciprocal axes of the conventional cell.", "The remaining notes are on the crystal's structure and ground state.", "The gap in r²SCAN is typically 20 to 30% too narrow, by our tests."], "caution": "Some of these results are doubtful; see the notes after them.", "structure": {"cell": {"a": 10.602}, "sites": [["Cs", "8c", 0.25, 0.25, 0.25], ["Zn", "4a", 0, 0, 0], ["Ru", "4b", 0.5, 0.5, 0.5], ["C", "24e", 0.3102, 0, 0], ["N", "24e", 0.2002, 0, 0]], "relaxed_in": "r²SCAN", "starting_structure": "a calculated one from the Materials Cloud three-dimensional crystals database, as copied in the data set Massive Atomic Diversity"}, "values": {"electron_mass_mₑ": 4.4, "electron_density_of_states_mass_mₑ": 11, "effective_density_of_conduction_states_at_300_K_per_cm3": 9e+20, "conduction_bottom_at": "near k = (0.4, 0, 0)", "distance_to_the_next_conduction_band_eV": 0.0, "hole_mass_mₑ": 2.4, "hole_density_of_states_mass_mₑ": 10, "effective_density_of_valence_states_at_300_K_per_cm3": 8.5e+20, "valence_top_at": "X", "distance_to_the_next_valence_band_eV": 0.0}, "ground_state": {"method": "r²SCAN", "program": "dft", "energy_above_hull_meV_per_atom": 0, "magnetic_order": "none"}, "notes_on_the_results": {"notes": ["Two bands meet at the valence top.", "HSE06 puts the conduction bottom at Γ, so the electrons' masses may differ from these."], "on_the_method": {"known_error": "We have no test on bands as narrow as its electrons', whose masses depend strongly on the functional, and whose real carriers often hop as small polarons."}}, "run_times": {"this_property": ["r²SCAN single point with band energies, 2 runs (16 atoms, 3×3×3 k-mesh): 4 s (bands at 2 k-points) and 7 s (bands at 16 k-points) on 4 vCPUs (AMD EPYC).", "r²SCAN single point with band energies, 4 runs (16 atoms, 3×3×3 k-mesh): from 8 s (bands at 96 k-points) to 17 s (bands at 320 k-points) on 16 vCPUs (AMD EPYC), summing to 52 s.", "BoltzTraP2, band interpolation and Boltzmann transport (16 atoms, 9 bands, 194 irreducible k-points): 6 s on 4 vCPUs (AMD EPYC).", "Together these used 15 vCPU-minutes."]}}